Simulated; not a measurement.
{"formula": "Cs3NbBr7", "space_group": "Cm", "property": "electric field gradients and quadrupole couplings", "method": {"name": "r²SCAN+rVV10", "program": "dft", "known_error": "In our tests on 74 crystals, none a known magnet or with a U, 83 quadrupole couplings lay typically 10% from the measured ones, but small ones can be far off, and in four salts with nearly degenerate d orbitals Fe's Mössbauer splittings were mostly 1.6 to 3 times too large."}, "notes": ["The gradients are for atoms at rest. Vzz is the tensor's principal value of largest size. A coupling is the size of eQVzz/h, for the isotope's tabulated quadrupole moment Q (Stone, IAEA, INDC(NDS)-0833, 2021). A site's number counts its element's sites in the structure's order.", "The gradients are those of the magnetic state, whose order, uneven filling of the orbitals or slight distortion can give a site a gradient or an asymmetry that the structure's symmetry forbids. Where it makes a site's atoms differ, the largest is given. An NQR line leaves out the hyperfine field of that order, which would split it.", "The remaining notes are on the crystal's structure and ground state.", "Without a U, the gap in r²SCAN+rVV10 of a compound with moments on an open d shell can be several times too narrow.", "r²SCAN+rVV10 can choose the wrong magnetic order, or give one to a crystal that really has none."], "caution": "Some of these results are doubtful; see the notes after them.", "values": {"sites": {"Cs1": {"Vzz_1e21_V_per_m2": -5.25, "asymmetry": 0.28, "isotope": "133Cs", "quadrupole_coupling_size_MHz": 0.436, "highest_NQR_line_MHz": 0.093}, "Cs2": {"Vzz_1e21_V_per_m2": 9.38, "asymmetry": 0.85, "isotope": "133Cs", "quadrupole_coupling_size_MHz": 0.778, "highest_NQR_line_MHz": 0.154}, "Nb": {"Vzz_1e21_V_per_m2": -12.3, "asymmetry": 0.7, "isotope": "93Nb", "quadrupole_coupling_size_MHz": 95.5, "highest_NQR_line_MHz": 15.3}, "Br1": {"Vzz_1e21_V_per_m2": 20.4, "asymmetry": 0.23, "Vzz_axis": "towards a neighbouring Nb", "isotope": "79Br", "quadrupole_coupling_size_MHz": 152, "highest_NQR_line_MHz": 76.9}, "Br2": {"Vzz_1e21_V_per_m2": 20.8, "asymmetry": 0.3, "Vzz_axis": "towards a neighbouring Nb", "isotope": "79Br", "quadrupole_coupling_size_MHz": 156, "highest_NQR_line_MHz": 78.9}, "Br3": {"Vzz_1e21_V_per_m2": -2.54, "asymmetry": 0.49, "Vzz_axis": "towards a neighbouring Cs", "isotope": "79Br", "quadrupole_coupling_size_MHz": 19.0, "highest_NQR_line_MHz": 9.86}, "Br4": {"Vzz_1e21_V_per_m2": 17.4, "asymmetry": 0.07, "Vzz_axis": "towards a neighbouring Nb", "isotope": "79Br", "quadrupole_coupling_size_MHz": 130, "highest_NQR_line_MHz": 65.0}, "Br5": {"Vzz_1e21_V_per_m2": 17.8, "asymmetry": 0.24, "Vzz_axis": "towards a neighbouring Nb", "isotope": "79Br", "quadrupole_coupling_size_MHz": 133, "highest_NQR_line_MHz": 67.0}}}, "structure": {"cell": {"a": 9.487, "b": 10.41, "c": 9.261, "beta": 109.51}, "sites": [["Cs", "2a", 0, 0, 0], ["Cs", "4b", 0.0904, 0.2603, 0.5223], ["Nb", "2a", 0.4978, 0, 0.0424], ["Br", "2a", 0.38, 0, 0.2652], ["Br", "2a", 0.601, 0, 0.8163], ["Br", "2a", 0.8865, 0, 0.596], ["Br", "4b", 0.1847, 0.3262, 0.1855], ["Br", "4b", 0.3134, 0.1754, 0.9016]], "relaxed_in": "r²SCAN+rVV10", "starting_structure": "a calculated one from the Alexandria database"}, "ground_state": {"method": "r²SCAN+rVV10", "program": "dft", "energy_above_hull_meV_per_atom": 91, "magnetic_order": "ferromagnetic", "kind_of_order_is_decided_in_this_method": false}, "notes_on_the_results": {"notes": ["By Löwdin's projections, Br1's p orbital along the axis of Vzz holds 1.70 electrons, and the two across it 1.83 each on average; Br2's p orbital along the axis of Vzz holds 1.65 electrons, and the two across it 1.84 each on average; Br5's p orbital along the axis of Vzz holds 1.67 electrons, and the two across it 1.82 each on average. These counts move charge from anions to cations, so they compare only between sites with like neighbours, and to about 0.03 electron. In our tests an imbalance of under 0.2 electron followed the gradient poorly.", "Where the asymmetry is near 1, Vzz's sign and axis say little.", "The remaining notes are on the crystal's structure and ground state.", "The magnetic order is undecided, since the lowest states are too close to rank with confidence."]}, "run_times": {"this_property": ["r²SCAN+rVV10 single point with electric field gradients (11 atoms, 96 k-points, spin-polarised): 27 s on 16 vCPUs (AMD EPYC).", "r²SCAN+rVV10 single point (11 atoms, 96 k-points, spin-polarised): 69 s on 16 vCPUs (Intel Xeon).", "Together these used 26 vCPU-minutes."]}}